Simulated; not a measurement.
{"formula": "BaNd2CuO5", "space_group": "P4/mbm", "property": "relaxed structure and ground state", "method": {"name": "PBE", "program": "our DFT code", "in_general": "The crystal is relaxed with density functional theory in our DFT code, a plane-wave PAW code, using PBE, a GGA functional, with spin. DFT starts from a learned potential's guess (PET-MAD or PET-OMat) where that lies near the starting structure, and from the starting structure too where the guess goes far. A few collinear magnetic orders are tried wherever a moment survives, and the relaxation keeps the starting symmetry unless such an order lowers it. All this is at 0 K, for perfectly ordered crystals, without zero-point energy, spin–orbit coupling, a Hubbard U or long-range dispersion forces.", "caveats": ["Holding 4f in the core can leave false steps in formation energy against La and Lu, which keep it in the valence. We haven't measured them in PBE. A frozen 4f shell overstates the lanthanides' contraction. In our r²SCAN tests against measured cells, insulators' volumes were typically 2% too large with Pr or Nd and 1 to 2% too small with Dy to Tm, against 0.5% too large with Y, La or Lu.", "Our PAW files hold the 4f electrons of Nd in the core, as those of a trivalent ion, so its 4f moments and levels are left out unless a method treats that shell by name."]}, "notes": ["Nd is calculated as trivalent, with its 4f electrons held in the core, so their moment and levels are left out. Its PAW file is pslibrary's, regenerated by Quantum ESPRESSO 7.5's atomic code with an added f projector that was set by agreement with VASP.", "Holding 4f in the core can leave false steps in formation energy against La and Lu, which keep it in the valence. We haven't measured them in PBE. A frozen 4f shell overstates the lanthanides' contraction. In our r²SCAN tests against measured cells, insulators' volumes were typically 2% too large with Pr or Nd and 1 to 2% too small with Dy to Tm, against 0.5% too large with Y, La or Lu."], "values": {"volume_Å3_per_atom": 14.93, "density_g_per_cm3": 7.04, "formation_energy_eV_per_atom": -2.554, "band_gap_eV": 0.95, "least_direct_gap_eV": 0.97, "magnetic_order_without_4f_moments": "antiferromagnetic", "net_spin_moment_without_4f_moments_μB_per_formula_unit": 0.0, "largest_atomic_spin_moment_without_4f_moments_μB": 0.55}, "structure": {"cell": {"a": 6.764, "c": 5.874}, "sites": [["Ba", "2a", 0, 0, 0], ["Nd", "4h", 0.1731, 0.6731, 0.5], ["Cu", "2d", 0, 0.5, 0], ["O", "2b", 0, 0, 0.5], ["O", "8k", 0.361, 0.861, 0.2425]], "relaxed_in": "PBE", "starting_structure": "a measured one from the Crystallography Open Database", "before_relaxation": {"space_group": "P4/mbm", "cell": {"a": 6.703, "c": 5.819}, "sites": [["Ba", "2a", 0, 0, 0], ["Nd", "4h", 0.1739, 0.6739, 0.5], ["Cu", "2d", 0, 0.5, 0], ["O", "2b", 0, 0, 0.5], ["O", "8k", 0.362, 0.862, 0.237]]}}, "measured": ["Measured at an unlisted temperature: a = 6.703 Å and c = 5.819 Å (Monatshefte für Chemie 117, 465, 1986; COD 2002119). The relaxed volume is 2.8% larger. In the measured cell, the relaxed fractional coordinates put every atom within 0.04 Å of its measured place."], "notes_on_the_results": {"notes": ["Relaxed BaNd₂CuO₅: space group P4/mbm, 18 atoms in the primitive cell, 14.93 Å³ per atom, 7.04 g/cm³", "Neighbours: Ba has 10 O (2 at 2.94 and 8 at 2.98 Å). Nd has 8 O (2 at 2.35, 2 at 2.50 and 4 at 2.61 Å). Cu has 4 O at 1.95 Å [CuO₄ square, angles 86 to 94°]. O1 has 4 Nd at 2.50 Å and 2 Ba at 2.94 Å. O2 has 1 Cu at 1.95 Å, 3 Nd (1 at 2.35 and 2 at 2.61 Å) and 2 Ba at 2.98 Å. The shortest Nd–Nd distance is 3.31 Å, Nd–Cu 3.37 Å, Ba–Cu 3.38 Å and Ba–Nd 3.86 Å.", "Formation energy: −2.554 eV per atom, from bcc Ba (space group Im-3m), double hcp Nd (space group P6_3/mmc), fcc Cu (space group Fm-3m) and O₂ molecules.", "Magnetism: undecided, since the lowest states are too close to rank with confidence. One has a net moment of 1.0 μB per formula unit, and the results here are for another, which is antiferromagnetic, with no net moment. Spins are opposed in all of the Cu–Cu pairs at 4.78 Å and in all at 5.87 Å. The moments within atomic spheres, whose radii are about 0.4 of each atom's shortest bond and so grow with it, are Cu ±0.55, O2 ±0.10 μB. Nd's 4f moment is left out, since its 4f electrons are held in the core.", "This is the lowest state found from nine collinear starts. On the structure relaxed from parallel spins, rougher runs with fewer k-points give the states these energies in meV per Cu, by the share of Cu–Cu pairs that are opposed: this order (all at 4.78 Å, all at 5.87 Å and none at 6.76 Å), −0.6; parallel, 0; half at 4.78 Å, all at 5.87 Å and all at 6.76 Å, +0.2; half at 4.78 Å, all at 5.87 Å and half at 6.76 Å, +0.3. With the full k-points, and relaxed only where that promised a gain, this state lies 0.6 meV per Cu below parallel spins. This order promised next to none, so its structure is the one to which the parallel start relaxed. The gap depends on the order: in PBE and on the same k-points, the other state, with a net moment of 1.0 μB per formula unit, has a gap that is 0.13 eV narrower. The list leaves out further states, from +0.7 up.", "Band gap (PBE): 0.95 eV, indirect. The least direct gap is 0.97 eV. That is in the zone of the magnetic cell, which is twice as large as the crystal's primitive cell and folds its bands."]}, "run_times": {"this_calculation": ["The learned potential PET-OMat, first guess at the structure, which DFT may not use (18 atoms): 7 s on 4 vCPUs (AMD EPYC).", "Our DFT code, PBE single point, 15 runs: from 4 s (18 atoms, 48 k-points, light settings) to 94 s (36 atoms, 32 k-points, spin-polarised, light settings) on 4 vCPUs, summing to 6.1 min.", "Our DFT code, PBE single point (36 atoms, 72 k-points, spin-polarised): 30 s on 16 vCPUs (Intel Xeon).", "Our DFT code, PBE relaxation (18 atoms, 72 k-points, spin-polarised, 7 steps): 25 s on 16 vCPUs (AMD EPYC).", "Our DFT code, PBE single point with band energies, 2 runs (36 atoms, 72 k-points, spin-polarised): 34 s (bands at 45 k-points) and 55 s (bands at 26 k-points) on 16 vCPUs.", "Together these used 63 vCPU-minutes."]}}